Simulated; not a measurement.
{"formula": "BaGeSi3O9", "space_group": "P-6c2", "property": "electric field gradients and quadrupole couplings", "method": {"name": "r²SCAN", "program": "dft", "known_error": "In our tests on 74 crystals, 83 quadrupole couplings of various elements lay typically 10% from the measured ones, and within 25% four times in five, though small ones can be far off."}, "notes": ["The gradients are for atoms at rest. Vzz is the tensor's principal value of largest size. A coupling is the size of eQVzz/h, for the isotope's tabulated quadrupole moment Q (Stone, IAEA, INDC(NDS)-0833, 2021). A site's number counts its element's sites in the structure's order.", "The remaining notes are on the crystal's structure and ground state.", "The gap in r²SCAN is typically 20 to 30% too narrow, by our tests."], "values": {"sites": {"Ba": {"Vzz_1e21_V_per_m2": 16.9, "asymmetry": 0.0, "isotope": "137Ba", "quadrupole_coupling_size_MHz": 96.4, "highest_NQR_line_MHz": 48.2}, "Ge": {"Vzz_1e21_V_per_m2": -0.85, "asymmetry": 0.0, "isotope": "73Ge", "quadrupole_coupling_size_MHz": 4.03, "highest_NQR_line_MHz": 0.671}, "Si": {"Vzz_1e21_V_per_m2": 3.02, "asymmetry": 0.51}, "O1": {"Vzz_1e21_V_per_m2": 7.9, "asymmetry": 0.44, "Vzz_axis": "at right angles to c", "isotope": "17O", "quadrupole_coupling_size_MHz": 4.89, "highest_NQR_line_MHz": 1.42}, "O2": {"Vzz_1e21_V_per_m2": 8.52, "asymmetry": 0.55, "Vzz_axis": "at 24° to its shortest bond (to Si)", "isotope": "17O", "quadrupole_coupling_size_MHz": 5.27, "highest_NQR_line_MHz": 1.5}}}, "structure": {"cell": {"a": 6.599, "c": 9.572}, "sites": [["Ba", "2a", 0, 0, 0], ["Ge", "2c", "1/3", "2/3", 0], ["Si", "6k", 0.4529, 0.039, 0.25], ["O", "6k", 0.4075, 0.2635, 0.25], ["O", "12l", 0.1013, 0.4281, 0.1097]], "relaxed_in": "r²SCAN", "starting_structure": "a calculated one from the Materials Cloud three-dimensional crystals database, as copied in the data set Massive Atomic Diversity"}, "ground_state": {"method": "r²SCAN", "program": "dft", "energy_above_hull_meV_per_atom": 0, "magnetic_order": "none"}, "notes_on_the_results": {"notes": ["By Löwdin's projections, O1's p orbital along the axis of Vzz holds 1.59 electrons, and the two across it 1.80 each on average; O2's p orbital along the axis of Vzz holds 1.57 electrons, and the two across it 1.79 each on average. These counts move charge from anions to cations, so they compare only between sites with like neighbours, and to about 0.03 electron. They can explain a change of tens of percent in a gradient, but no smaller one."]}, "run_times": {"this_property": ["r²SCAN single point with electric field gradients (28 atoms, 144 k-points): 14 s on 4 vCPUs (AMD EPYC).", "r²SCAN single point (28 atoms, 144 k-points): 26 s on 4 vCPUs (AMD EPYC).", "Together these used 2.7 vCPU-minutes."]}}